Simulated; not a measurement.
{"formula": "Ge3N4", "space_group": "I-43d", "property": "surface energy and band edges", "of": {"face": "(1 0 0)", "terminations": ["half a plane of N, with 2 Ge at 0.19 Å beneath it as cut", "half a plane of N, with Ge at 0.66 Å beneath it as cut"]}, "method": {"name": "r²SCAN on a slab, with HSE06 for the band edges that are marked so", "program": "dft", "known_error": "In our tests on ten faces, ionisation energies were on average 0.4 eV off in HSE06 and 0.8 in r²SCAN, and up to 1.1 and 1.7 too low (MgO), and seven faces' affinities 0.3 and 0.4 eV off on average, and up to 0.9 and 1.2; the surface energy is untested."}, "notes": ["The band edges are the crystal's own, and leave out the face's states in the gap, which either side may hold.", "The cut leaves half of one plane on each side, and a face that ends in a whole plane can have very different values.", "The cut breaks 15.1 Ge–N (1.85 Å) bonds per nm², for the two new faces together.", "The slab's two sides differ, so its energy and stress are their means, and any pair of numbers is in the order of the terminations.", "The slab is bare and stoichiometric. A learned potential (PET-OMat) chose its cut and starting positions, from which r²SCAN relaxed it, with its middle held. A reconstruction may have been missed.", "The remaining notes are on the crystal's structure and ground state.", "A real form can lie above another if it is made at high pressure or temperature. DFT can also misrank two forms, as r²SCAN puts rutile above anatase, and hcp Co above bcc.", "The gap in r²SCAN is typically 20 to 30% too narrow, by our tests."], "caution": "Some of these results are doubtful; see the notes after them.", "structure": {"cell": {"a": 6.806}, "sites": [["Ge", "12a", 0.375, 0, 0.25], ["N", "16c", 0.2227, 0.2227, 0.2227]], "relaxed_in": "r²SCAN", "starting_structure": "a calculated one from the Alexandria database", "slab": {"atoms": 140, "thickness_A": 17.0, "surface_cell": {"a": 6.81, "b": 13.61, "gamma": 90.0}}}, "values": {"mean_surface_energy_J_per_m2": 2.17, "ionisation_energy_eV": [6.5, 6.17], "electron_affinity_eV": [4.11, 3.78], "ionisation_energy_hse06_eV": [7.07, 6.74], "electron_affinity_hse06_eV": [3.65, 3.32], "filled_surface_states_above_valence_top_eV": 0.33, "empty_surface_states_below_conduction_bottom_eV": 0.51, "mean_tensile_surface_stress_averaged_over_directions_N_per_m": -0.7, "outer_atoms_move_out_from_slab_middle_A": [{"N": 0.12}, {"N": {"least": 0.45, "greatest": 1.48}}]}, "ground_state": {"method": "r²SCAN", "program": "dft", "energy_above_hull_meV_per_atom": 58, "magnetic_order": "none"}, "notes_on_the_results": {"notes": ["Relaxing forms new N–N bonds of 1.09 Å.", "It moves N atoms by up to 3.7 Å, so the values are of a face that has rearranged, and may no longer end as it was cut.", "The remaining notes are on the crystal's structure and ground state.", "The crystal lies 58 meV per atom above another structure of this formula, one from the Materials Project in space group P31c."]}, "run_times": {"this_property": ["The learned potential PET-OMat, first guess at the structure, which DFT may not use (14 atoms): 8 s on 4 vCPUs (AMD EPYC).", "The learned potential PET-OMat, screening and relaxations of candidate slabs, 4 runs (at most 128 atoms): from 2.6 min to 9.2 min (both of those: 1 face) on 16 vCPUs (AMD EPYC), summing to 22 min.", "r²SCAN single point, 24 runs: from 12 s (84 atoms, 4 k-points, cell with vacuum) to 12 min (168 atoms, 30 k-points, cell with vacuum) on 16 vCPUs, summing to 46 min.", "r²SCAN single point, 9 runs: from 17 s (14 atoms, 80 k-points) to 4.0 min (14 atoms, 1,240 k-points) on 4 vCPUs (Intel Xeon), summing to 13 min.", "r²SCAN relaxation in a fixed cell, 6 runs (cell with vacuum): from 23 s (84 atoms, 6 k-points, 7 steps) to 6.0 min (112 atoms, 8 k-points, 21 steps) on 16 vCPUs, summing to 17 min.", "r²SCAN single point with band energies, 3 runs (cell with vacuum): from 1.7 min (140 atoms, 9 k-points, bands at 14 k-points) to 12 min (140 atoms, 6 k-points, bands at 17 k-points) on 16 vCPUs, summing to 15 min.", "r²SCAN single point with band energies (14 atoms, 4×4×4 k-mesh, bands at 1 k-point): 9 s on 4 vCPUs (Intel Xeon).", "HSE06 single point with band energies (14 atoms, 4×4×4 k-mesh, bands at 2 k-points): 39 s on 16 vCPUs (AMD EPYC).", "HSE06 single point, 3 runs (cell with vacuum): from 68 s (84 atoms, 2 k-points) to 2.1 min (70 atoms, 6 k-points) on 16 vCPUs (AMD EPYC), summing to 4.6 min.", "Together these used 29 vCPU-hours.", "These runs were for 7 cuts of its faces together."]}}